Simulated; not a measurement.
{"formula": "Cr4Mn", "space_group": "I4/m", "property": "relaxed structure and formation energy", "method": {"name": "r²SCAN", "program": "dft", "known_error": "On magnetic metals in our tests, it missed measured formation enthalpies by 0.08 eV per atom and volumes by 2% on average. Its competing phases and elements may have used any of our builds. Put on one zero, their energies agreed within 0.13 meV per atom in nine of ten, but about one magnetic run in fifty ended in another state."}, "notes": ["A learned potential took the relaxation's first steps, and DFT finished it. No distortion of lower symmetry was looked for, except any that an order of spins or orbitals brings, so the crystal may be unstable against one.", "The hull is built from a list of measured and predicted phases of these elements, in the same method. Most of those were relaxed by a learned potential and then loosely by DFT, which in a few left the potential's cell as it was.", "In our tests the cohesive energies of 22 transition metals missed by 0.4 eV per atom on average, and a compound carries its elements' errors in proportion.", "The states at the Fermi level are averaged over about 0.1 eV.", "The formation energy is relative to antiferromagnetic bcc Cr and antiferromagnetic δ-Mn (lower in r²SCAN than its usual form).", "Our list of phases has no other structure of this formula, so none was compared.", "r²SCAN puts the magnetic metals Cr, Fe and Co too low in energy beside many of their compounds, so one that has been made can seem unstable, most of all where that element is among its competing phases. In our tests, the formation energies of CoSb, Co₂P, Zr₂Co, HfCo₂, FeGe, FeSi and Cr₃Si lay about 0.1 to 0.2 eV per atom above measured ones, but those of Pt's alloys with Cr or Fe (CrPt₃, FePt, FePt₃ and Fe₃Pt) lay about as far below.", "r²SCAN can give a metal moments that are too large, or that the real one lacks, and can choose the wrong order.", "r²SCAN's large moments on Cr made several metals' volumes over 5% too large in our tests."], "structure": {"cell": {"a": 6.713, "c": 2.981}, "sites": [["Cr", "8h", 0.1987, 0.4001, 0], ["Mn", "2a", 0, 0, 0]], "relaxed_in": "r²SCAN", "before_relaxation": {"source": "a calculated one from the Alexandria database", "space_group": "I4/m", "cell": {"a": 6.337, "c": 2.839}, "sites": [["Cr", "8h", 0.1987, 0.3971, 0], ["Mn", "2a", 0, 0, 0]]}}, "values": {"formation_energy_eV_per_atom": 0.035, "energy_above_hull_meV_per_atom": 35, "cohesive_energy_eV_per_atom": 3.4, "band_gap_eV": 0.0, "states_at_fermi_level_per_eV_per_atom": 0.58, "unenhanced_sommerfeld_coefficient_mJ_per_K2_per_mol_of_atoms": 1.37, "density_g_per_cm3": 6.5, "volume_Å3_per_atom": 13.43, "magnetic_order": "antiferromagnetic", "kind_of_order_is_decided_in_this_method": true, "net_moment_μB_per_formula_unit": 0.0, "dimensions_of_bonding": 3, "is_polar": false, "nearest_neighbours_Å": {"Cr–Cr": 2.58, "Cr–Mn": 2.6}, "neighbours": {"Cr": "11 Cr (6 at 2.58 to 2.60 and 5 at 2.98 to 3.01 Å) and 3 Mn (2 at 2.60 and 1 at 3.00 Å)", "Mn": "12 Cr (8 at 2.60 and 4 at 3.00 Å) and 2 Mn at 2.98 Å"}, "lowest_mixture_of_other_formulas": [{"formula": "Cr", "share_of_atoms": 0.8}, {"formula": "Mn", "share_of_atoms": 0.2}], "energy_above_that_mixture_meV_per_atom": 35}, "run_times": {"relaxation_and_ground_state": ["The learned potential PET-OMat, first guess at the structure, which DFT may not use (5 atoms): 8 s on 4 vCPUs (Intel Xeon).", "r²SCAN single point, 20 runs: from 6 s (5 atoms, 160 k-points, spin-polarised) to 36 s (5 atoms, 1,029 k-points, spin-polarised, light settings) on 4 vCPUs (AMD EPYC), summing to 5.9 min.", "r²SCAN single point, 7 runs (10 atoms, spin-polarised): from 7 s (648 k-points, light settings) to 29 s (640 k-points, light settings) on 16 vCPUs (AMD EPYC), summing to 1.8 min.", "r²SCAN relaxation, 5 runs (spin-polarised): from 9 s (5 atoms, 648 k-points, 8 steps) to 23 s (5 atoms, 648 k-points, 11 steps) on 16 vCPUs (AMD EPYC), summing to 77 s.", "r²SCAN single point, 3 runs (5 atoms, spin-polarised): from 22 s (160 k-points) to 28 s (648 k-points, light settings) on 4 vCPUs (AMD EPYC), summing to 78 s.", "r²SCAN single point with band energies (10 atoms, 640 k-points, bands at 228 k-points, spin-polarised): 18 s on 16 vCPUs (AMD EPYC).", "Together these used 83 vCPU-minutes."]}}